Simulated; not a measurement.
{"formula": "SrLaY2Fe", "space_group": "P4/mmm", "property": "electric field gradients and quadrupole couplings", "method": {"name": "r²SCAN", "program": "dft", "known_error": "In our tests on 74 crystals, none a known magnet or with a U, 83 quadrupole couplings lay typically 10% from the measured ones, but small ones can be far off, and in four salts with nearly degenerate d orbitals Fe's Mössbauer splittings were mostly 1.6 to 3 times too large."}, "notes": ["The gradients are for atoms at rest. Vzz is the tensor's principal value of largest size. A coupling is the size of eQVzz/h, for the isotope's tabulated quadrupole moment Q (Stone, IAEA, INDC(NDS)-0833, 2021).", "The gradients are those of the magnetic state, whose order, uneven filling of the orbitals or slight distortion can give a site a gradient or an asymmetry that the structure's symmetry forbids. Where it makes a site's atoms differ, the largest is given. An NQR line leaves out the hyperfine field of that order, which would split it.", "The remaining notes are on the crystal's structure and ground state.", "r²SCAN puts the magnetic metals Cr, Fe and Co too low in energy beside many of their compounds, so one that has been made can seem unstable, most of all where that element is among its competing phases.", "r²SCAN can give a metal moments that are too large, or that the real one lacks, and can choose the wrong order."], "caution": "Some of these results are doubtful; see the notes after them.", "values": {"sites": {"Sr": {"Vzz_1e21_V_per_m2": -0.26, "asymmetry": 0.0, "isotope": "87Sr", "quadrupole_coupling_size_MHz": 1.93, "highest_NQR_line_MHz": 0.321}, "La": {"Vzz_1e21_V_per_m2": 0.94, "asymmetry": 0.0, "Vzz_axis": "along c (towards a neighbouring Fe)", "isotope": "139La", "quadrupole_coupling_size_MHz": 4.69, "highest_NQR_line_MHz": 1.01}, "Y": {"Vzz_1e21_V_per_m2": -11.2, "asymmetry": 0.1}, "Fe": {"Vzz_1e21_V_per_m2": 2.19, "asymmetry": 0.0}}}, "structure": {"cell": {"a": 5.577, "c": 5.488}, "sites": [["Sr", "1a", 0, 0, 0], ["La", "1c", 0.5, 0.5, 0], ["Y", "2e", 0, 0.5, 0.5], ["Fe", "1d", 0.5, 0.5, 0.5]], "relaxed_in": "r²SCAN", "starting_structure": "a calculated one from the Alexandria database"}, "ground_state": {"method": "r²SCAN", "program": "dft", "energy_above_hull_meV_per_atom": 193, "magnetic_order": "antiferromagnetic"}, "notes_on_the_results": {"notes": ["At Sr, Y and Fe, a coarser mesh of k-points may change the gradient by up to a quarter, or by 0.04 × 10²¹ V/m² where it is small."]}, "run_times": {"this_property": ["r²SCAN single point with electric field gradients, 2 runs (10 atoms, spin-polarised): 81 s (1,152 k-points) and 90 s (512 k-points) on 16 vCPUs."]}}